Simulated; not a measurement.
{"formula": "Li2SO4·H2O", "space_group": "P2_1", "property": "the gap in a hybrid whose exact exchange follows the crystal's screening at every distance", "method": {"name": "a range-separated dielectric-dependent hybrid, starting from the crystal as relaxed in r²SCAN", "program": "dft", "run_in": "DD-RSH-CAM", "in_general": "DD-RSH-CAM (Chen et al., 2018, Phys. Rev. Materials 2, 073803) has full exact exchange at short range, and at long range a share 1/ε∞, by r²SCAN. Elements beyond Ni bring spin–orbit coupling, except beside some lanthanides. Zero-point motion is omitted. On 37 semiconductors without O or Cu, at measured cells, its mean error was 0.16 eV, and plain HSE06's 0.22. Many oxides' gaps are 0.5 to 1 eV too wide. The DFT code gives the permittivity, the screening and the levels. Our own scripts fit the range, and find the band edges, taking levels between the k-mesh's points from a like hybrid of shorter range.", "caveats": ["DD-RSH-CAM tends to overestimate gaps over 10 eV. In our tests four that it put at 13.7 to 23.7 eV were 0.6 to 2.1 eV too wide, with zero-point motion allowed for."]}, "notes": ["The DFT code calculated the crystal as relaxed in r²SCAN, with no atom moved, and made its orbitals self-consistent in the dielectric-dependent hybrid DD-RSH-CAM. Here its share of exact exchange falls from 100% at short range to 45.6% at long range, and the rest is PBE's. The share is half way down when two electrons are 0.34 Å apart.", "DD-RSH-CAM tends to overestimate gaps over 10 eV. In our tests four that it put at 13.7 to 23.7 eV were 0.6 to 2.1 eV too wide, with zero-point motion allowed for."], "values": {"band_gap_by_DD-RSH-CAM_in_eV": 11.17, "excess_of_the_least_direct_gap_over_the_band_gap_by_DD-RSH-CAM_in_eV": 0, "electronic_permittivity_by_r²SCAN": 2.19, "inverse_range_of_the_screening_in_Å⁻¹": 1.39}, "structure": {"cell": {"a": 5.457, "b": 4.82, "c": 8.134, "beta": 107.05}, "sites": [["Li", "2a", 0.0593, 0, 0.3953], ["Li", "2a", 0.1959, 0.5099, 0.0068], ["H", "2a", 0.4719, 0.8927, 0.3149], ["H", "2a", 0.4931, 0.6348, 0.5485], ["S", "2a", 0.209, 0.0122, 0.7919], ["O", "2a", 0.0645, 0.124, 0.621], ["O", "2a", 0.1028, 0.1331, 0.9244], ["O", "2a", 0.1764, 0.7065, 0.79], ["O", "2a", 0.4138, 0.9645, 0.4088], ["O", "2a", 0.4811, 0.0869, 0.8287]], "relaxed_in": "r²SCAN", "starting_structure": "a measured one from the Crystallography Open Database"}, "notes_on_the_results": {"notes": ["The share at long range is the inverse of the electronic permittivity, which by perturbation theory in r²SCAN is 2.19, the mean of the principal values 2.15, 2.20 and 2.24.", "The inverse range, μ = 1.39 Å⁻¹, is fitted to the screening, as calculated at 856 wavevectors in the random-phase approximation on r²SCAN's bands.", "Band gap in DD-RSH-CAM, without spin–orbit coupling: 11.17 eV, direct, at Γ."]}, "run_times": {"this_calculation": ["r²SCAN DFPT permittivity and Born charges with their ground state (20 atoms, 48 k-points): 28 s on 16 vCPUs (AMD EPYC).", "RPA@r²SCAN dielectric matrix at one q-point with its ground state (20 atoms, 4 k-points, 853 empty bands, 150 eV screening cutoff): 31 s on 16 vCPUs (Intel Xeon).", "DD-RSH-CAM single point (20 atoms, 24 k-points): 26 s on 16 vCPUs (AMD EPYC).", "DD-RSH-CAM's screened stand-in single point with band energies (20 atoms, 24 k-points, bands at 4 k-points): 74 s on 16 vCPUs (Intel Xeon).", "Together these used 42 vCPU-minutes."]}}